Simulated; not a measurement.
{"formula": "Au2BiSb3", "space_group": "R-3", "property": "Bader charges", "method": {"name": "r²SCAN+rVV10, with Bader's analysis of the density", "program": "our DFT code", "known_error": "In our tests on over 100 crystals, our DFT code's and VASP's mean charges of an element differed by 0.01 e in the median, and by about 0.3 e at most, in perchlorates, where our DFT code's match a calculation with all the electrons."}, "notes": ["A Bader charge is not an oxidation state: in a salt it's usually smaller, and in an alloy it also counts how the atoms share the space.", "Our own script averages the atoms' charges, and gives any maximum of the density on a bond between two like atoms of a non-metal or metalloid to those atoms.", "Electrons between the atoms, as in an electride, count as an atom's unless the density has a maximum there.", "The values leave out spin–orbit coupling."], "structure": {"cell": {"a": 9.662, "c": 11.452}, "sites": [["Au", "3a", 0, 0, 0], ["Au", "9e", 0.5, 0, 0], ["Bi", "6c", 0, 0, 0.3689], ["Sb", "18f", 0.0034, 0.2527, 0.8759]], "relaxed_in": "r²SCAN+rVV10", "starting_structure": "a calculated one, made by putting other elements into a structure from the Materials Project or the Crystallography Open Database and relaxing it with the learned potential PET-OMat"}, "values": {"mean_charges_e": {"Au": -0.68, "Bi": 0.41, "Sb": 0.32}, "mean_basin_volumes_Å3": {"Au": 24.1, "Bi": 27.1, "Sb": 26.3}}, "ground_state": {"method": "r²SCAN+rVV10", "program": "our DFT code", "energy_above_hull_meV_per_atom": 9, "magnetic_order": "none"}, "run_times": {"this_property": ["Our DFT code, r²SCAN+rVV10 single point with Bader charges (12 atoms, 275 k-points): 19 s on 16 vCPUs (AMD EPYC)."]}}